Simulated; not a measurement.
{"material": "amorphous SiSnO₄ on Ga₂AsSb", "family": "amorphous insulators on silicon, germanium and other cubic channels", "design": {"channel": "Ga2AsSb", "host": "Sn", "guest": "Si", "share": 0.5, "nitrogen": 0}, "what": "one periodic stack of amorphous SiSnO₄ and Ga₂AsSb(001), with two interfaces", "formula": "Ga48Sn26As20O116Sb20Si26", "method": "A stack is periodic, with two abrupt interfaces on Ga₂AsSb(001), and has no native oxide, interlayer, hydrogen or fixed charge. Both of the channel's faces end in Ga. The insulator has just enough extra anions to take the electrons of the faces' cut bonds. The channel is an unstrained, ordered cell of eight atoms, and not a random alloy. The insulator was melted and quenched between the faces by the learned potential PET-MAD, with every mass set to 25 u, under restraints that keep the channel whole, its back bonds free of anions, the anions apart and the film unpolarised. Then r²SCAN relaxed it for up to about eight steps at one k-point, with the channel's inner planes held, and lined up the two sides by the potentials at their atoms. The insulator's edges are medians over 6 cells of the glass alone, which PET-MAD quenched and r²SCAN relaxed. They are from PBE0 with 1/ε∞ of exact exchange, in one snapshot of PET-MAD's zero-point and 300 K vibrations. The channel's edges are HSE06's at r²SCAN's lattice, with the valence edge raised as spin–orbit coupling raises r²SCAN's. The code is our DFT code, but for the channel's lattice and spin–orbit shift and the glass's ε∞, which are VASP's.", "check_against_measurements": {"summary": "This method failed its check, against internal photoemission from one group on 12 channels and photoemission from seven groups on silicon. Between channels, a change in the insulator's conduction edge over the channel's valence edge was 0.68 eV off (root mean square), where 0.5 was allowed and predicting no change gives 0.70. A change of insulator was 0.69 eV off for electrons, against 0.64, and 0.87 for holes, against 0.92. Without silica, both were about twice as far off as predicting no change. Against internal photoemission, the conduction edges of insulators other than silica lay 0.5 eV too low on silicon, on average, and 0.5 eV too high on germanium. Barriers for holes were 0.7 eV too high on average, and Al₂O₃'s and HfO₂'s on silicon 0.9 to 2.3 eV too high. Nine of the alloy channels weren't compared, SiGe among them. The channel's gap, which the barrier for electrons subtracts, is unchecked, as are the density, the permittivity and the bonds.", "properties": {}}, "caveats": ["The potential feels no long-range field, and it sets where the ions near the interface end up, and so the interface's dipole. Melting eight pairs again in r²SCAN moved their mean barriers by up to 0.7 eV, and the standard errors leave that out.", "A stack has a gap if r²SCAN gives it over 0.3 eV at its one k-point. The others are averaged in, and the mean is unsound if they are the majority.", "By our own rule, a cell is partly crystallised if its cations' strongest Bragg peak is over half a perfect crystal's. Glassy ones have 0.15 to 0.4 of it, and some lie between.", "The hybrid's gaps of these glasses can miss those of real films by about 2 eV either way. Silica's is 9.9 eV against a measured 8.9 (Afanas'ev and Stesmans, 2000)."], "this_stack": {"electron_barrier_ev": null, "hole_barrier_ev": null, "r2scan_gap_at_one_k_point_ev": 0.28}, "mean_of_all_stacks": {"electron_barrier_ev": null, "hole_barrier_ev": null, "percent_with_a_gap": 10.0}, "partly_crystallised": false, "strongest_bragg_peak_of_the_cations": 0.182, "mean_atom_of_the_channel_faces": {"bonds_to_insulator_anions": 2.375, "bonds_to_insulator_cations": 0.0, "bonds_along_the_face": 0.0, "share_with_under_four_bonds": 0.0}, "largest_force_left_ev_angstrom": 0.367, "quench_ps": 14.1, "structure_from_learned_potential": {"lattice_angstrom": [[11.814, 0.0, 0.0], [0.0, 11.814, 0.0], [0.0, 0.0, 34.302]], "sites_fractional": [["Ga", 0.9596, 0.9996, 0.4444], ["Ga", 0.1745, 0.2332, 0.4379], ["Ga", 0.0511, 0.5262, 0.4541], ["Ga", 0.2726, 0.8078, 0.4219], ["Ga", 0.5125, 0.9915, 0.4311], ["Ga", 0.7242, 0.2183, 0.4191], ["Ga", 0.5041, 0.4904, 0.4414], ["Ga", 0.76, 0.7993, 0.4318], ["As", 0.1114, 0.3802, 0.3873], ["Sb", 0.3567, 0.1327, 0.3963], ["As", 0.1224, 0.8919, 0.3826], ["Sb", 0.3809, 0.627, 0.3925], ["As", 0.6262, 0.3833, 0.3905], ["Sb", 0.8855, 0.1126, 0.3812], ["As", 0.6211, 0.8759, 0.3828], ["Sb", 0.8881, 0.6371, 0.3952], ["Ga", 0.0147, 0.2533, 0.3434], ["Ga", 0.2459, 0.0094, 0.3448], ["Ga", 0.0142, 0.7503, 0.3461], ["Ga", 0.2434, 0.4983, 0.3482], ["Ga", 0.4988, 0.2529, 0.3502], ["Ga", 0.7365, 0.9976, 0.3425], ["Ga", 0.5079, 0.7432, 0.3448], ["Ga", 0.7509, 0.513, 0.3493], ["As", 0.125, 0.125, 0.3013], ["Sb", 0.375, 0.375, 0.3013], ["As", 0.125, 0.625, 0.3013], ["Sb", 0.375, 0.875, 0.3013], ["As", 0.625, 0.125, 0.3013], ["Sb", 0.875, 0.375, 0.3013], ["As", 0.625, 0.625, 0.3013], ["Sb", 0.875, 0.875, 0.3013], ["Ga", 0.0087, 0.0, 0.2583], ["Ga", 0.2413, 0.25, 0.2583], ["Ga", 0.0087, 0.5, 0.2583], ["Ga", 0.2413, 0.75, 0.2583], ["Ga", 0.5087, 0.0, 0.2583], ["Ga", 0.7413, 0.25, 0.2583], ["Ga", 0.5087, 0.5, 0.2583], ["Ga", 0.7413, 0.75, 0.2583], ["As", 0.125, 0.375, 0.2153], ["Sb", 0.375, 0.125, 0.2153], ["As", 0.125, 0.875, 0.2153], ["Sb", 0.375, 0.625, 0.2153], ["As", 0.625, 0.375, 0.2153], ["Sb", 0.875, 0.125, 0.2153], ["As", 0.625, 0.875, 0.2153], ["Sb", 0.875, 0.625, 0.2153], ["Ga", 0.0087, 0.25, 0.1722], ["Ga", 0.2413, 0.0, 0.1722], ["Ga", 0.0087, 0.75, 0.1722], ["Ga", 0.2413, 0.5, 0.1722], ["Ga", 0.5087, 0.25, 0.1722], ["Ga", 0.7413, 0.0, 0.1722], ["Ga", 0.5087, 0.75, 0.1722], ["Ga", 0.7413, 0.5, 0.1722], ["As", 0.125, 0.125, 0.1292], ["Sb", 0.375, 0.375, 0.1292], ["As", 0.125, 0.625, 0.1292], ["Sb", 0.375, 0.875, 0.1292], ["As", 0.625, 0.125, 0.1292], ["Sb", 0.875, 0.375, 0.1292], ["As", 0.625, 0.625, 0.1292], ["Sb", 0.875, 0.875, 0.1292], ["Ga", 0.0056, 0.008, 0.0865], ["Ga", 0.2419, 0.2467, 0.085], ["Ga", 0.0215, 0.4961, 0.0883], ["Ga", 0.2371, 0.7476, 0.0855], ["Ga", 0.5113, 0.0028, 0.084], ["Ga", 0.7362, 0.2475, 0.0846], ["Ga", 0.4977, 0.5151, 0.0843], ["Ga", 0.7371, 0.7399, 0.0826], ["As", 0.1366, 0.3837, 0.0445], ["Sb", 0.3739, 0.1264, 0.0395], ["As", 0.1229, 0.8814, 0.046], ["Sb", 0.3735, 0.6452, 0.0397], ["As", 0.6136, 0.3796, 0.0454], ["Sb", 0.8815, 0.1344, 0.0418], ["As", 0.6308, 0.8788, 0.0415], ["Sb", 0.8946, 0.6056, 0.0396], ["Ga", 0.976, 0.3156, 0.006], ["Ga", 0.2417, 0.995, 0.9978], ["Ga", 0.9925, 0.7836, 0.0024], ["Ga", 0.2671, 0.493, 0.9972], ["Ga", 0.468, 0.2955, 0.0013], ["Ga", 0.7771, 0.9754, 0.0003], ["Ga", 0.4917, 0.7987, 0.9939], ["Ga", 0.7318, 0.4225, 0.9892], ["O", 0.2393, 0.9755, 0.6844], ["O", 0.6137, 0.1674, 0.5176], ["O", 0.5756, 0.1029, 0.8099], ["Si", 0.5212, 0.0767, 0.8517], ["O", 0.7245, 0.7513, 0.7765], ["O", 0.1391, 0.8374, 0.7373], ["Si", 0.8458, 0.9787, 0.57], ["Sn", 0.1228, 0.8788, 0.5671], ["O", 0.0319, 0.7339, 0.9512], ["O", 0.586, 0.7768, 0.6091], ["O", 0.4938, 0.4033, 0.9007], ["O", 0.1693, 0.5521, 0.9602], ["O", 0.831, 0.0379, 0.5273], ["O", 0.0885, 0.7636, 0.5292], ["O", 0.3112, 0.5854, 0.7761], ["O", 0.3886, 0.043, 0.8505], ["O", 0.3578, 0.2235, 0.9233], ["Si", 0.6312, 0.6332, 0.9443], ["O", 0.572, 0.5172, 0.8401], ["Sn", 0.42, 0.7548, 0.5963], ["O", 0.0408, 0.9006, 0.4718], ["O", 0.5597, 0.2463, 0.9512], ["O", 0.9613, 0.0015, 0.7109], ["O", 0.2199, 0.7649, 0.4691], ["Sn", 0.5965, 0.8625, 0.6794], ["Si", 0.3844, 0.6176, 0.7367], ["Si", 0.5408, 0.1906, 0.5562], ["Si", 0.1872, 0.5229, 0.7784], ["Si", 0.8823, 0.0092, 0.7491], ["Sn", 0.8505, 0.0664, 0.885], ["Sn", 0.3504, 0.0341, 0.6025], ["Si", 0.0435, 0.192, 0.7701], ["Sn", 0.8167, 0.8481, 0.8249], ["Sn", 0.9711, 0.5416, 0.7139], ["O", 0.706, 0.6272, 0.7131], ["O", 0.8792, 0.4549, 0.0074], ["Sn", 0.4525, 0.8064, 0.4947], ["O", 0.9201, 0.8997, 0.7782], ["O", 0.6854, 0.7049, 0.4656], ["O", 0.203, 0.7666, 0.601], ["Sn", 0.8708, 0.7669, 0.924], ["Sn", 0.6947, 0.1319, 0.6322], ["O", 0.4825, 0.8374, 0.9365], ["O", 0.8865, 0.5707, 0.6662], ["O", 0.4715, 0.0753, 0.5674], ["Si", 0.6753, 0.6195, 0.5018], ["O", 0.6074, 0.427, 0.7051], ["O", 0.9153, 0.1346, 0.7692], ["O", 0.2516, 0.7535, 0.9443], ["O", 0.3523, 0.8138, 0.884], ["O", 0.7017, 0.5179, 0.9494], ["O", 0.0759, 0.2411, 0.7268], ["O", 0.1175, 0.1482, 0.9047], ["O", 0.8712, 0.4953, 0.8241], ["Sn", 0.7029, 0.0532, 0.489], ["O", 0.7531, 0.875, 0.5707], ["Si", 0.4791, 0.2708, 0.911], ["O", 0.3926, 0.3921, 0.4532], ["Si", 0.1354, 0.6683, 0.6263], ["O", 0.4541, 0.2948, 0.5487], ["Si", 0.0466, 0.1345, 0.9461], ["O", 0.354, 0.8894, 0.9842], ["O", 0.0445, 0.2865, 0.8028], ["O", 0.9105, 0.6919, 0.7376], ["O", 0.7986, 0.1975, 0.4671], ["O", 0.3791, 0.8936, 0.6326], ["O", 0.0099, 0.4166, 0.879], ["O", 0.2063, 0.018, 0.575], ["O", 0.5436, 0.6256, 0.9054], ["O", 0.1467, 0.7151, 0.671], ["Sn", 0.0511, 0.7607, 0.777], ["O", 0.2086, 0.3041, 0.4835], ["O", 0.0123, 0.6735, 0.4635], ["Sn", 0.7163, 0.155, 0.7863], ["Si", 0.339, 0.8583, 0.9331], ["Sn", 0.6078, 0.653, 0.8087], ["Si", 0.4885, 0.5223, 0.8777], ["O", 0.5303, 0.1961, 0.8762], ["O", 0.5206, 0.5966, 0.7527], ["O", 0.8933, 0.6257, 0.8952], ["O", 0.7783, 0.3071, 0.8068], ["O", 0.7069, 0.7435, 0.9325], ["Sn", 0.1249, 0.9968, 0.7241], ["O", 0.6252, 0.2239, 0.592], ["O", 0.4856, 0.246, 0.6895], ["O", 0.5699, 0.9418, 0.4813], ["O", 0.3589, 0.555, 0.8686], ["O", 0.0063, 0.6668, 0.6111], ["Si", 0.6969, 0.7552, 0.5819], ["O", 0.767, 0.2787, 0.9722], ["O", 0.6513, 0.6935, 0.5417], ["O", 0.6252, 0.1075, 0.4362], ["O", 0.093, 0.5996, 0.7543], ["Sn", 0.9393, 0.2642, 0.4886], ["O", 0.2649, 0.2985, 0.6917], ["Si", 0.089, 0.7757, 0.4823], ["O", 0.3392, 0.1602, 0.6381], ["O", 0.3825, 0.6938, 0.6498], ["O", 0.3671, 0.7491, 0.7264], ["O", 0.0398, 0.1529, 0.4595], ["O", 0.8862, 0.4325, 0.7475], ["O", 0.3281, 0.4779, 0.5209], ["O", 0.5606, 0.537, 0.4923], ["Sn", 0.2833, 0.6915, 0.8488], ["O", 0.7307, 0.1677, 0.9058], ["O", 0.3624, 0.5283, 0.7024], ["O", 0.6824, 0.0616, 0.9706], ["O", 0.3755, 0.3969, 0.98], ["O", 0.586, 0.9706, 0.8734], ["O", 0.9229, 0.2116, 0.8669], ["O", 0.1389, 0.6536, 0.8882], ["O", 0.8706, 0.8882, 0.8825], ["O", 0.196, 0.5469, 0.622], ["O", 0.8826, 0.4836, 0.595], ["Sn", 0.0036, 0.5765, 0.855], ["Sn", 0.0822, 0.2745, 0.8593], ["Sn", 0.7868, 0.4308, 0.5527], ["O", 0.9581, 0.4099, 0.464], ["O", 0.606, 0.0116, 0.6537], ["Sn", 0.3496, 0.5285, 0.6429], ["O", 0.7471, 0.0237, 0.7503], ["O", 0.28, 0.9825, 0.9257], ["O", 0.7637, 0.8388, 0.7028], ["O", 0.1187, 0.071, 0.9793], ["Si", 0.2829, 0.4215, 0.4807], ["O", 0.683, 0.7603, 0.8492], ["O", 0.8238, 0.0669, 0.6055], ["Sn", 0.4753, 0.4592, 0.5474], ["O", 0.8088, 0.94, 0.4535], ["O", 0.5602, 0.6599, 0.9828], ["O", 0.2374, 0.2313, 0.8489], ["O", 0.1995, 0.4027, 0.7573], ["Si", 0.8891, 0.598, 0.6202], ["O", 0.3859, 0.846, 0.5502], ["O", 0.1842, 0.7724, 0.8141], ["O", 0.2022, 0.5144, 0.459], ["O", 0.0138, 0.263, 0.9584], ["O", 0.9705, 0.9294, 0.5774], ["O", 0.4269, 0.5779, 0.5886], ["Sn", 0.2824, 0.1138, 0.8879], ["O", 0.6959, 0.5042, 0.7758], ["Si", 0.6333, 0.529, 0.7334], ["O", 0.4689, 0.7358, 0.8285], ["Si", 0.6911, 0.184, 0.9505], ["Si", 0.8149, 0.4293, 0.7875], ["O", 0.6314, 0.4582, 0.5684], ["O", 0.0877, 0.4409, 0.6919], ["O", 0.8808, 0.299, 0.5404], ["Si", 0.6109, 0.2854, 0.7035], ["O", 0.397, 0.3743, 0.6344], ["O", 0.7839, 0.5385, 0.5082], ["Sn", 0.8254, 0.3654, 0.8771], ["Sn", 0.531, 0.8134, 0.8789], ["Si", 0.1591, 0.3473, 0.7157], ["O", 0.1463, 0.5323, 0.8233], ["O", 0.7949, 0.0251, 0.8307], ["O", 0.9488, 0.7231, 0.8226], ["Si", 0.7787, 0.7336, 0.7309], ["O", 0.869, 0.8574, 0.9774], ["O", 0.6397, 0.2479, 0.7468], ["O", 0.3851, 0.8987, 0.444], ["O", 0.9354, 0.058, 0.9352], ["O", 0.708, 0.2474, 0.6728], ["Sn", 0.2839, 0.812, 0.6803], ["Si", 0.3725, 0.2679, 0.6636], ["O", 0.1288, 0.0826, 0.7734], ["O", 0.7849, 0.6789, 0.6065], ["Si", 0.1506, 0.6664, 0.936]]}, "structure_after_r2scan": {"lattice_angstrom": [[11.814, 0.0, 0.0], [0.0, 11.814, 0.0], [0.0, 0.0, 34.302]], "sites_fractional": [["Ga", 0.9552, 0.01, 0.4448], ["Ga", 0.1842, 0.2299, 0.4402], ["Ga", 0.069, 0.508, 0.4506], ["Ga", 0.2894, 0.8037, 0.4276], ["Ga", 0.519, 0.9924, 0.4356], ["Ga", 0.7259, 0.2201, 0.4227], ["Ga", 0.5114, 0.4887, 0.4431], ["Ga", 0.7558, 0.8099, 0.4345], ["As", 0.1189, 0.3818, 0.3884], ["Sb", 0.3634, 0.1363, 0.3982], ["As", 0.1553, 0.874, 0.3782], ["Sb", 0.3882, 0.6252, 0.3944], ["As", 0.6318, 0.3843, 0.3919], ["Sb", 0.8863, 0.117, 0.3818], ["As", 0.6217, 0.88, 0.3836], ["Sb", 0.8804, 0.6568, 0.3943], ["Ga", 0.0159, 0.2574, 0.3439], ["Ga", 0.253, 0.0227, 0.3446], ["Ga", 0.0173, 0.7525, 0.3448], ["Ga", 0.2477, 0.5024, 0.3483], ["Ga", 0.5033, 0.2566, 0.3501], ["Ga", 0.7391, 0.9997, 0.3427], ["Ga", 0.5083, 0.744, 0.3452], ["Ga", 0.7523, 0.5115, 0.3485], ["As", 0.125, 0.125, 0.3013], ["Sb", 0.375, 0.375, 0.3013], ["As", 0.125, 0.625, 0.3013], ["Sb", 0.375, 0.875, 0.3013], ["As", 0.625, 0.125, 0.3013], ["Sb", 0.875, 0.375, 0.3013], ["As", 0.625, 0.625, 0.3013], ["Sb", 0.875, 0.875, 0.3013], ["Ga", 0.0087, 0.0, 0.2583], ["Ga", 0.2413, 0.25, 0.2583], ["Ga", 0.0087, 0.5, 0.2583], ["Ga", 0.2413, 0.75, 0.2583], ["Ga", 0.5087, 0.0, 0.2583], ["Ga", 0.7413, 0.25, 0.2583], ["Ga", 0.5087, 0.5, 0.2583], ["Ga", 0.7413, 0.75, 0.2583], ["As", 0.125, 0.375, 0.2153], ["Sb", 0.375, 0.125, 0.2153], ["As", 0.125, 0.875, 0.2153], ["Sb", 0.375, 0.625, 0.2153], ["As", 0.625, 0.375, 0.2153], ["Sb", 0.875, 0.125, 0.2153], ["As", 0.625, 0.875, 0.2153], ["Sb", 0.875, 0.625, 0.2153], ["Ga", 0.0087, 0.25, 0.1722], ["Ga", 0.2413, 0.0, 0.1722], ["Ga", 0.0087, 0.75, 0.1722], ["Ga", 0.2413, 0.5, 0.1722], ["Ga", 0.5087, 0.25, 0.1722], ["Ga", 0.7413, 0.0, 0.1722], ["Ga", 0.5087, 0.75, 0.1722], ["Ga", 0.7413, 0.5, 0.1722], ["As", 0.125, 0.125, 0.1292], ["Sb", 0.375, 0.375, 0.1292], ["As", 0.125, 0.625, 0.1292], ["Sb", 0.375, 0.875, 0.1292], ["As", 0.625, 0.125, 0.1292], ["Sb", 0.875, 0.375, 0.1292], ["As", 0.625, 0.625, 0.1292], ["Sb", 0.875, 0.875, 0.1292], ["Ga", 0.0069, 0.0066, 0.086], ["Ga", 0.2439, 0.2425, 0.085], ["Ga", 0.0216, 0.495, 0.0881], ["Ga", 0.2359, 0.7483, 0.0859], ["Ga", 0.5114, 0.0014, 0.0842], ["Ga", 0.7374, 0.2458, 0.0848], ["Ga", 0.4991, 0.5134, 0.0846], ["Ga", 0.7359, 0.7401, 0.0833], ["As", 0.135, 0.3771, 0.0445], ["Sb", 0.3728, 0.1208, 0.0383], ["As", 0.1228, 0.8795, 0.0449], ["Sb", 0.3673, 0.6368, 0.0403], ["As", 0.6141, 0.377, 0.0456], ["Sb", 0.8796, 0.1301, 0.0412], ["As", 0.6275, 0.873, 0.0418], ["Sb", 0.8915, 0.6003, 0.0391], ["Ga", 0.976, 0.3076, 0.0057], ["Ga", 0.2424, 0.9912, 0.9943], ["Ga", 0.9901, 0.7772, 0.0029], ["Ga", 0.2616, 0.4832, 0.9979], ["Ga", 0.467, 0.2923, 0.0029], ["Ga", 0.7737, 0.9686, 0.0009], ["Ga", 0.4864, 0.784, 0.9967], ["Ga", 0.7318, 0.4146, 0.989], ["O", 0.2571, 0.9695, 0.6963], ["O", 0.6409, 0.1584, 0.5299], ["O", 0.5685, 0.0907, 0.8101], ["Si", 0.5127, 0.0656, 0.852], ["O", 0.7172, 0.731, 0.7784], ["O", 0.1256, 0.8147, 0.7382], ["Si", 0.848, 0.9795, 0.5713], ["Sn", 0.1055, 0.8614, 0.5639], ["O", 0.0289, 0.7248, 0.9513], ["O", 0.5916, 0.7678, 0.6094], ["O", 0.4851, 0.3919, 0.9014], ["O", 0.1634, 0.5416, 0.9609], ["O", 0.8514, 0.0299, 0.5268], ["O", 0.0416, 0.7841, 0.5186], ["O", 0.3045, 0.5666, 0.7763], ["O", 0.3796, 0.0317, 0.8511], ["O", 0.3505, 0.2124, 0.9245], ["Si", 0.6287, 0.6231, 0.9443], ["O", 0.5648, 0.5055, 0.8412], ["Sn", 0.4306, 0.7493, 0.5991], ["O", 0.0364, 0.8818, 0.448], ["O", 0.5542, 0.2367, 0.9513], ["O", 0.9604, 0.9825, 0.7118], ["O", 0.2145, 0.7659, 0.4716], ["Sn", 0.6083, 0.9143, 0.7093], ["Si", 0.3787, 0.6036, 0.7376], ["Si", 0.5312, 0.1841, 0.5564], ["Si", 0.1817, 0.5013, 0.778], ["Si", 0.8756, 0.9877, 0.7483], ["Sn", 0.8418, 0.0542, 0.8852], ["Sn", 0.3455, 0.0149, 0.5931], ["Si", 0.0326, 0.1712, 0.7708], ["Sn", 0.8112, 0.8327, 0.8265], ["Sn", 0.9661, 0.5201, 0.714], ["O", 0.7001, 0.6081, 0.7137], ["O", 0.8794, 0.449, 0.007], ["Sn", 0.4664, 0.8122, 0.5009], ["O", 0.9089, 0.8824, 0.7789], ["O", 0.6893, 0.705, 0.4659], ["O", 0.2065, 0.746, 0.5889], ["Sn", 0.8679, 0.755, 0.9251], ["Sn", 0.6881, 0.1245, 0.6323], ["O", 0.4792, 0.8263, 0.9369], ["O", 0.8953, 0.5761, 0.6667], ["O", 0.4405, 0.0812, 0.5531], ["Si", 0.6838, 0.6207, 0.5025], ["O", 0.5936, 0.4101, 0.7082], ["O", 0.9014, 0.1167, 0.7681], ["O", 0.2475, 0.7416, 0.944], ["O", 0.347, 0.8067, 0.8846], ["O", 0.6995, 0.5076, 0.9485], ["O", 0.0748, 0.2153, 0.728], ["O", 0.1089, 0.1319, 0.9038], ["O", 0.8667, 0.4773, 0.8247], ["Sn", 0.7124, 0.055, 0.4931], ["O", 0.7486, 0.8822, 0.5713], ["Si", 0.4721, 0.2595, 0.912], ["O", 0.4035, 0.3868, 0.4551], ["Si", 0.1449, 0.6712, 0.6237], ["O", 0.4684, 0.2979, 0.5422], ["Si", 0.0388, 0.1248, 0.9459], ["O", 0.3497, 0.8748, 0.9851], ["O", 0.034, 0.2674, 0.8028], ["O", 0.9026, 0.6672, 0.7408], ["O", 0.8056, 0.1972, 0.4698], ["O", 0.3737, 0.8895, 0.6324], ["O", 0.0034, 0.4021, 0.8805], ["O", 0.1954, 0.9976, 0.5694], ["O", 0.5374, 0.6146, 0.9062], ["O", 0.1587, 0.7424, 0.6639], ["Sn", 0.0415, 0.7371, 0.7774], ["O", 0.2165, 0.3038, 0.485], ["O", 0.0219, 0.6574, 0.4525], ["Sn", 0.7089, 0.1418, 0.7858], ["Si", 0.3361, 0.8464, 0.9346], ["Sn", 0.5985, 0.6398, 0.8096], ["Si", 0.4815, 0.511, 0.8788], ["O", 0.5204, 0.1848, 0.8765], ["O", 0.5148, 0.5836, 0.7546], ["O", 0.8911, 0.6142, 0.896], ["O", 0.7684, 0.2917, 0.8056], ["O", 0.7029, 0.7332, 0.9309], ["Sn", 0.1228, 0.9755, 0.7277], ["O", 0.5712, 0.1958, 0.6016], ["O", 0.4772, 0.2285, 0.6858], ["O", 0.5837, 0.9405, 0.4847], ["O", 0.3524, 0.5457, 0.8694], ["O", 0.0139, 0.6698, 0.6103], ["Si", 0.7023, 0.7576, 0.583], ["O", 0.7622, 0.2709, 0.971], ["O", 0.6628, 0.6931, 0.5424], ["O", 0.6249, 0.1141, 0.442], ["O", 0.0895, 0.5792, 0.7532], ["Sn", 0.948, 0.2614, 0.4913], ["O", 0.2572, 0.2746, 0.6889], ["Si", 0.0783, 0.7713, 0.4733], ["O", 0.3343, 0.1406, 0.6318], ["O", 0.3921, 0.6855, 0.6516], ["O", 0.3634, 0.7359, 0.7287], ["O", 0.0472, 0.1472, 0.4624], ["O", 0.8782, 0.4143, 0.7475], ["O", 0.3393, 0.4787, 0.5223], ["O", 0.5701, 0.5361, 0.4941], ["Sn", 0.2816, 0.6845, 0.8496], ["O", 0.7217, 0.1543, 0.9057], ["O", 0.3595, 0.5162, 0.7026], ["O", 0.6766, 0.0544, 0.9718], ["O", 0.3751, 0.3928, 0.9808], ["O", 0.5783, 0.9595, 0.8732], ["O", 0.9149, 0.1985, 0.8669], ["O", 0.1351, 0.6396, 0.8882], ["O", 0.8668, 0.8754, 0.8828], ["O", 0.1977, 0.5462, 0.6268], ["O", 0.8912, 0.4865, 0.5962], ["Sn", 0.9998, 0.5607, 0.8559], ["Sn", 0.0744, 0.2611, 0.8593], ["Sn", 0.7996, 0.4351, 0.5531], ["O", 0.966, 0.4058, 0.4661], ["O", 0.6402, 0.9919, 0.6594], ["Sn", 0.3539, 0.5196, 0.6433], ["O", 0.7379, 0.0072, 0.7483], ["O", 0.2778, 0.9735, 0.9284], ["O", 0.7625, 0.8239, 0.7086], ["O", 0.1124, 0.0636, 0.9791], ["Si", 0.2952, 0.4192, 0.4827], ["O", 0.6758, 0.7479, 0.85], ["O", 0.8188, 0.0804, 0.6019], ["Sn", 0.4885, 0.4601, 0.5477], ["O", 0.8098, 0.9461, 0.4558], ["O", 0.5632, 0.6512, 0.9836], ["O", 0.2311, 0.2224, 0.85], ["O", 0.1961, 0.3823, 0.7557], ["Si", 0.8969, 0.6028, 0.6206], ["O", 0.4032, 0.8593, 0.5567], ["O", 0.1751, 0.752, 0.8146], ["O", 0.2168, 0.5142, 0.4613], ["O", 0.01, 0.255, 0.9573], ["O", 0.9661, 0.9228, 0.5847], ["O", 0.435, 0.5712, 0.5902], ["Sn", 0.2757, 0.1036, 0.8889], ["O", 0.6897, 0.4886, 0.777], ["Si", 0.6254, 0.5131, 0.735], ["O", 0.4623, 0.7261, 0.8291], ["Si", 0.6848, 0.175, 0.9507], ["Si", 0.8085, 0.4139, 0.788], ["O", 0.6434, 0.4463, 0.5701], ["O", 0.0767, 0.4139, 0.692], ["O", 0.8918, 0.3008, 0.5426], ["Si", 0.5993, 0.2705, 0.7019], ["O", 0.3852, 0.3617, 0.6328], ["O", 0.7935, 0.5406, 0.5082], ["Sn", 0.82, 0.3538, 0.8791], ["Sn", 0.5269, 0.8019, 0.8803], ["Si", 0.1547, 0.3229, 0.7147], ["O", 0.1345, 0.5072, 0.8222], ["O", 0.7861, 0.0098, 0.8308], ["O", 0.9419, 0.7068, 0.8238], ["Si", 0.7727, 0.7117, 0.7332], ["O", 0.8649, 0.8481, 0.9775], ["O", 0.6256, 0.218, 0.7438], ["O", 0.3931, 0.9009, 0.4505], ["O", 0.9262, 0.0495, 0.9355], ["O", 0.7012, 0.2451, 0.6714], ["Sn", 0.3022, 0.8124, 0.6811], ["Si", 0.3638, 0.2474, 0.6588], ["O", 0.1113, 0.0589, 0.7775], ["O", 0.7961, 0.6853, 0.6063], ["Si", 0.1459, 0.6548, 0.9361]]}, "definitions": "The barrier for holes is the channel's valence edge less the insulator's, and that for electrons is the insulator's conduction edge less the channel's. By our own rule, the glass's valence edge passes over one filled level for every 20 anions, which in oxides usually puts it 0.2 to 0.7 eV under the highest, and with nitrogen can put it further. Its conduction edge passes over up to as many empty levels that are spread over fewer than ten atoms.", "notes_on_the_results": {"why_null": "Most of this design's stacks have no gap, so charge can cross their interfaces and pin the line-up. The mean barriers are left null, as are those of each stack with no gap."}, "run_times": ["r²SCAN and HSE06 on the channel's crystal in our DFT code (8 atoms): 91 s on 16 vCPUs (AMD EPYC).", "melt, quench and vibrations of the glass with PET-MAD, 6 runs (114 atoms): 2,376 to 2,597 s each on 4 vCPUs (AMD EPYC).", "r²SCAN relaxation of the glass in our DFT code, 6 runs (114 atoms): 171 to 1,532 s each on 16 vCPUs (AMD EPYC, Intel Xeon).", "levels of the glass in our DFT code, once with HSE06 and twice with dielectric-dependent PBE0, 6 runs (114 atoms): 334 to 746 s each on 16 vCPUs (AMD EPYC, Intel Xeon).", "melt and quench of the insulator on the channel with PET-MAD, 10 runs (256 atoms): 455 to 1,346 s each on 16 vCPUs (AMD EPYC, Intel Xeon).", "r²SCAN relaxation of the stack in our DFT code, 10 runs (256 atoms): 299 to 738 s each on 16 vCPUs (AMD EPYC, Intel Xeon)."]}